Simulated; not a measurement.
{"formula": "InGa2Sn2", "space_group": "P4/mbm", "property": "plasma frequency and Fermi velocity", "method": {"name": "r²SCAN", "program": "The DFT code and BoltzTraP2 26.3.1", "known_error": "In our tests on 28 metals, its plasma frequencies missed the measured ones by 13% in the median and were mostly too high, most of all in the magnets Fe and FeSn, at 1.7 and 2.6 times the measured."}, "notes": ["BoltzTraP2 interpolated the bands from 3888 irreducible k-points. The sums over the Fermi surface are at 300 K, without spin–orbit coupling. The plasma frequency is Drude's, unscreened. All electrons are taken to have one mean free path λ, which isn't calculated. Correlations that make electrons heavier are left out.", "The remaining notes are on the crystal's structure and ground state.", "r²SCAN puts grey tin, the reference for Sn, about 0.1 eV per atom too far below white tin, the metal (against the real difference in Mehl et al., arXiv:2010.07168). So a metal's formation energy can be about 0.1 eV too high for each Sn atom, as our fit to measured intermetallics also finds, with a wide scatter. That changes its energy above the hull only where elemental Sn is a competing phase."], "structure": {"cell": {"a": 8.46, "c": 3.331}, "sites": [["In", "2a", 0, 0, 0], ["Ga", "4g", 0.1468, 0.6468, 0], ["Sn", "4h", 0.3515, 0.8515, 0.5]], "relaxed_in": "r²SCAN", "starting_structure": "a calculated one from the Alexandria database"}, "values": {"plasma_frequency_eV": 8.09, "rms_fermi_velocity_1e5_m_per_s": 10.9, "resistivity_times_mean_free_path_1e-16_ohm_m2": 8.78, "lowest_plasma_frequency_eV": 7.03, "highest_plasma_frequency_eV": 9.87, "resistivity_times_mean_free_path_along_best_axis_1e-16_ohm_m2": 6.37, "resistivity_times_mean_free_path_along_worst_axis_1e-16_ohm_m2": 10.8}, "ground_state": {"method": "r²SCAN", "program": "dft", "energy_above_hull_meV_per_atom": 172, "magnetic_order": "none"}, "notes_on_the_results": {"notes": ["The plasma frequency is 7.03 eV in the ab plane and 9.87 along c, with a root mean square of 8.09. On their own k-mesh, these sums have 0.50 states per eV and atom at the Fermi level.", "The resistivity times λ is 10.8 × 10⁻¹⁶ Ω m² in the ab plane and 6.37 along c, with a harmonic mean of 8.78."]}, "run_times": {"this_property": ["r²SCAN single point with band energies (10 atoms, 192 k-points, bands at 45 k-points): 29 s on 4 vCPUs (Intel Xeon).", "r²SCAN single point with band energies, 11 runs (10 atoms, 192 k-points): from 6 s (bands at 105 k-points) to 2.5 min (bands at 1,944 k-points) on 16 vCPUs, summing to 6.7 min.", "BoltzTraP2, band interpolation and Boltzmann transport, 5 runs (10 atoms, 9 bands): from 15 s (45 irreducible k-points) to 28 s (1,482 irreducible k-points) on 4 vCPUs (AMD EPYC), summing to 94 s.", "BoltzTraP2, band interpolation and Boltzmann transport (10 atoms, 9 bands, 3,888 irreducible k-points): 1.7 min on 32 vCPUs (AMD EPYC).", "Together these used 2.8 vCPU-hours."]}}